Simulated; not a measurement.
{"formula": "CdMoTeO6", "space_group": "P-42_1m", "property": "relaxed structure and ground state", "method": {"name": "rev-vdW-DF2", "program": "VASP 6.6.1", "in_general": "The crystal is relaxed with density functional theory in VASP, a plane-wave PAW code, using rev-vdW-DF2, a nonlocal van der Waals functional, with spin. DFT starts from a learned potential's guess (PET-MAD or PET-OMat) where that lies near the starting structure, and from the starting structure too where the guess goes far. A few collinear magnetic orders are tried wherever a moment survives, and the relaxation keeps the starting symmetry unless such an order lowers it. All this is at 0 K, for perfectly ordered crystals, without zero-point energy, spin–orbit coupling or a Hubbard U. VASP gives the energies, forces and stresses, and our own optimiser moves the atoms and the cell, with the stress corrected for the finite cutoff."}, "values": {"volume_Å3_per_atom": 14.15, "density_g_per_cm3": 5.63, "formation_energy_eV_per_atom": -1.616, "band_gap_eV": 3.01, "least_direct_gap_eV": 3.17, "magnetic_order": "none"}, "structure": {"cell": {"a": 5.299, "c": 9.069}, "sites": [["Cd", "2a", 0, 0, 0], ["Mo", "2c", 0, 0.5, 0.3163], ["Te", "2c", 0, 0.5, 0.7375], ["O", "4e", 0.1826, 0.6826, 0.4326], ["O", "4e", 0.2832, 0.7832, 0.7855], ["O", "4e", 0.3054, 0.8054, 0.1254]], "relaxed_in": "rev-vdW-DF2", "starting_structure": "a measured one from the Crystallography Open Database", "before_relaxation": {"space_group": "P-42_1m", "cell": {"a": 5.286, "c": 9.066}, "sites": [["Cd", "2a", 0, 0, 0], ["Mo", "2c", 0, 0.5, 0.314], ["Te", "2c", 0, 0.5, 0.7424], ["O", "4e", 0.1803, 0.6803, 0.4299], ["O", "4e", 0.2821, 0.7821, 0.7872], ["O", "4e", 0.309, 0.809, 0.1231]]}}, "measured": ["Measured at an unlisted temperature: a = 5.286 Å and c = 9.066 Å (Zhao et al., Journal of Materials Chemistry C, 2013; COD 7233205). The relaxed volume is 0.5% larger. In the measured cell, the relaxed fractional coordinates put every atom within 0.05 Å of its measured place."], "notes_on_the_results": {"notes": ["Relaxed CdMoTeO₆: space group P-42_1m, 18 atoms in the primitive cell, 14.15 Å³ per atom, 5.63 g/cm³", "Neighbours: Cd has 8 O (4 at 2.23 and 4 at 2.71 Å). Mo has 4 O (2 at 1.73 and 2 at 1.87 Å) [MoO₄ tetrahedron, angles 105 to 121°]. Te has 4 O (2 at 1.92 and 2 at 2.17 Å, the nearest two 99° apart). O1 has 1 Mo at 1.73 Å. O2 has 1 Mo at 1.87 Å, 1 Te at 2.17 Å (Mo–O–Te 139°) and 2 Cd at 2.71 Å. O3 has 1 Te at 1.92 Å and 2 Cd at 2.23 Å. The shortest Cd–Cd distance is 3.75 Å and Cd–Mo 3.90 Å.", "The strongest bonds, judged by their lengths, form layers, and the shortest contact between those is O–O at 3.00 Å.", "Formation energy: −1.616 eV per atom, from hcp Cd (space group P6_3/mmc), bcc Mo (space group Im-3m), trigonal Te (space group P3_121) and O₂ molecules.", "Magnetism: no moments survive from a start with parallel spins.", "Band gap (rev-vdW-DF2): 3.01 eV, indirect, from Γ to a point near k = (0.46, 0.01, 0.5). The least direct gap is 3.17 eV, at a point near k = (0.42, 0.05, 0.5). Here k is in the reciprocal axes of the conventional cell."]}, "run_times": {"this_calculation": ["VASP, rev-vdW-DF2 single point (18 atoms, 18 k-points, spin-polarised, light settings): 48 s on 32 vCPUs (AMD EPYC).", "The learned potential PET-OMat, finite-difference Hessian to precondition DFT's relaxation, 2 runs (18 atoms): 9 to 10 s each on 4 vCPUs (AMD EPYC).", "VASP, rev-vdW-DF2 relaxation, 2 runs (18 atoms): 2.1 min (72 k-points, 3 steps) and 2.8 min (18 k-points, 4 steps) on 32 vCPUs (AMD EPYC).", "VASP, rev-vdW-DF2 single point with band energies (18 atoms, 36 k-points, bands at 94 k-points): 2.2 min on 32 vCPUs (AMD EPYC).", "Together these used 4.2 vCPU-hours."]}}